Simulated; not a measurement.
{"formula": "Co2HfNb4Se12", "space_group": "C2/m", "property": "plasma frequency and Fermi velocity", "method": {"name": "r²SCAN+rVV10", "program": "The DFT code and BoltzTraP2 26.3.1", "known_error": "In our tests on 28 metals, its plasma frequencies missed the measured ones by 13% in the median and were mostly too high, most of all in the magnets Fe and FeSn, at 1.7 and 2.6 times the measured."}, "notes": ["The sums over the Fermi surface are at 300 K, without spin–orbit coupling. The plasma frequency is Drude's, unscreened. All electrons are taken to have one mean free path λ, which isn't calculated. Correlations that make electrons heavier are left out.", "These are the figures of the magnetic order that is given, and can change much with that order."], "caution": "Some of these results are doubtful; see the notes after them.", "structure": {"cell": {"a": 13.235, "b": 3.423, "c": 19.538, "beta": 109.8}, "sites": [["Co", "4i", 0.2303, 0, 0.286], ["Hf", "2a", 0, 0, 0], ["Nb", "4i", 0.2578, 0, 0.5928], ["Nb", "4i", 0.3767, 0, 0.8477], ["Se", "4i", 0.0363, 0, 0.8777], ["Se", "4i", 0.1288, 0, 0.4513], ["Se", "4i", 0.1864, 0, 0.7589], ["Se", "4i", 0.2019, 0, 0.0806], ["Se", "4i", 0.3772, 0, 0.3944], ["Se", "4i", 0.3989, 0, 0.718]], "relaxed_in": "r²SCAN+rVV10", "starting_structure": "a calculated one from the Open Quantum Materials Database"}, "values": {"plasma_frequency_eV": 1.59, "rms_fermi_velocity_1e5_m_per_s": 3.59, "resistivity_times_mean_free_path_1e-16_ohm_m2": 75.3, "lowest_plasma_frequency_eV": 0.13, "highest_plasma_frequency_eV": 2.72, "resistivity_times_mean_free_path_along_best_axis_1e-16_ohm_m2": 25.9, "resistivity_times_mean_free_path_along_worst_axis_1e-16_ohm_m2": null, "spin_polarisation_of_current_percent": -14}, "ground_state": {"method": "r²SCAN+rVV10", "program": "dft", "energy_above_hull_meV_per_atom": 114, "magnetic_order": "ferromagnetic", "kind_of_order_is_decided_in_this_method": false}, "notes_on_the_results": {"notes": ["The plasma frequency is 2.72 eV along b, 0.35 along a and 0.13 normal to the ab plane, with a root mean square of 1.59.", "The resistivity times λ is 25.9 × 10⁻¹⁶ Ω m² along b, 881 along a and 5200 normal to the ab plane, with a harmonic mean of 75.3. A product of over 999 isn't given as a value, since it is only rough, and the k-mesh's noise can make it far too low.", "The mean plasma frequency is 1.04 eV for the majority spin and 1.20 eV for the minority spin, which add in squares. In these sums the two spins have 0.07 and 0.09 states per eV and atom, with root-mean-square velocities of 3.53 and 3.64 × 10⁵ m/s. With one relaxation time, the current's spin polarisation is 14%, in favour of the minority spin.", "A plasma frequency under 0.2 eV may be mostly the k-mesh's noise.", "A check of the slopes at some points suggests that the interpolation makes the plasma frequency about 4% too low.", "Its free electrons move almost only along one direction. Such a metal often opens a gap by a Peierls distortion, which needs a larger cell or less symmetry than the relaxation allows.", "The remaining notes are on the crystal's structure and ground state.", "The magnetic order is undecided, since a rougher run with opposed spins, which are slight within the atomic spheres, ended near or below parallel spins and wasn't followed up. DFT often gives a metal weak moments that the real one lacks, so this one's may not be real."]}, "run_times": {"this_property": ["r²SCAN+rVV10 single point with band energies, 35 runs (19 atoms, 216 k-points, spin-polarised): from 1.9 min (bands at 460 k-points) to 6.3 min (bands at 459 k-points) on 16 vCPUs, summing to 2.2 h.", "BoltzTraP2, band interpolation and Boltzmann transport, 5 runs (19 atoms): from 2 s (12 bands, 62 irreducible k-points) to 52 s (13 bands, 2,960 irreducible k-points) on 4 vCPUs (AMD EPYC), summing to 64 s.", "BoltzTraP2, band interpolation and Boltzmann transport (19 atoms, 13 bands, 7,818 irreducible k-points): 2.6 min on 32 vCPUs (Intel Xeon).", "Together these used 37 vCPU-hours."]}}